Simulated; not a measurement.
{"material": "amorphous Ti₇₁Nb₁₉Zn₁₀ oxide", "family": "optical oxide films and glasses", "design": {"base": "Ti", "second": "Zn", "second_percent": 10, "third": "Nb", "third_percent": 19, "fourth": null, "fourth_percent": 0}, "nominal_atomic_percent": {"Nb": 6.34, "O": 66.61, "Ti": 23.71, "Zn": 3.34}, "method": "The learned potential PET-MAD-S 1.6 cooled 6 melts of about 97 atoms (starting temperature 2900 to 3200 K) at 63 to 70 K/ps, with its pressure corrected to DFT's, to 45% of their starting temperature, and then to 300 K in a few ps. r²SCAN+rVV10 then relaxed each glass's atoms and volume at 0 K. Springs kept the hot anions from pairing. So fast a quench leaves more disorder than a real glass has, and the composition may really crystallise or unmix. VASP then calculated the cells in r²SCAN+rVV10 at one k-point, without spin. A cell counts as relaxed if no force is over 0.15 eV/Å. A learned potential proposes how the ions follow a strain or a field, and directions in which it slides are pinned. That can leave one cell's modulus a fifth too high. The moduli are Voigt's averages, an upper bound. Neighbours are counted within 1.32 times the cation's usual distance to its three nearest anions, and their means are over the cations. The mean bond length averages each kind of bond's median. The formation energy is from the elements' crystals and molecules, whose runs had their own cutoff and k-meshes, with no correction. The electrons' responses are plain r²SCAN's. The spectrum is of independent electrons on a finer mesh, with the empty bands raised by HSE06's shift. Tauc's line is fitted where α is 30,000 to 200,000 per cm, and no gap is given where it ends well below the cells' lowest transitions. The index is at 633 nm, from ε∞ in a finite field, with that spectrum's dispersion.", "check_against_measurements": {"summary": "Against measurements on dense films and bulk glasses of oxides and oxynitrides, this method's mean error, and its root-mean-square error in a change, were: density 1% low and 5% (45 cases); Young's modulus 18% low and 21% (29 cases); index 1% high and 3% (34 cases); dielectric constant κ 3% low and 37% (76 cases); Tauc gap 13% low and 23% (31 cases, and 1 with no value). Over amorphous materials of all sorts, they were 1% high and 2% for 50 bond lengths, and 1% high and 13% for 53 coordination numbers. No formation energy or thermal conductivity was compared.", "properties": {"density": {"bar": "met", "least_change_taken_as_resolved": "12%"}, "Young's modulus": {"bar": "missed, with an error in a change of 21% (23% among films), against a bar of 11% and 64% for predicting no change", "least_change_taken_as_resolved": "26%"}, "refractive index": {"bar": "missed, with an error in a change of 4.1% among films, against a bar of 3.5% and 19% for predicting no change", "least_change_taken_as_resolved": "7%"}, "dielectric constant κ": {"bar": "missed, with an error in a change of 37% (45% among films), against a bar of 15% and 90% for predicting no change", "least_change_taken_as_resolved": "57%"}, "Tauc gap": {"bar": "missed, with an error in a change of 23%, against a bar of 9% and 39% for predicting no change", "least_change_taken_as_resolved": "26%"}, "mean bond length": {"bar": "missed, with an error in a change of 2.7% among films, against a bar of 2% and 22% for predicting no change", "least_change_taken_as_resolved": "4%"}, "mean coordination number": {"bar": "missed, with an error in a change of 13% (15% among films), against a bar of 10% and 69% for predicting no change", "least_change_taken_as_resolved": "17%"}}}, "density_g_per_cm3": {"mean": 4.232, "standard_error": 0.038, "cells": 6}, "youngs_modulus_gpa": {"mean": 117.244, "standard_error": 7.634, "cells": 6}, "refractive_index": {"mean": 2.344, "standard_error": 0.012, "cells": 4}, "static_dielectric_constant": {"mean": 28.189, "standard_error": 0.967, "cells": 4}, "tauc_gap_ev": {"mean": 4.079, "standard_error": 0.023, "cells": 4}, "mean_coordination": {"mean": 5.59, "standard_error": 0.055, "cells": 6}, "mean_bond_length_angstrom": {"mean": 1.952, "standard_error": 0.006, "cells": 6}, "formation_energy_ev_per_atom": {"mean": -3.086, "standard_error": 0.008, "cells": 6}, "reuss_lower_bound_on_youngs_modulus_gpa": 110.223, "neighbours": {"Nb": {"O": {"number": 6.083, "median_distance_angstrom": 1.986}}, "O": {"Nb": {"number": 0.564, "median_distance_angstrom": 1.986}, "Ti": {"number": 2.0, "median_distance_angstrom": 1.936}, "Zn": {"number": 0.245, "median_distance_angstrom": 2.009}}, "Ti": {"O": {"number": 5.583, "median_distance_angstrom": 1.936}}, "Zn": {"O": {"number": 4.75, "median_distance_angstrom": 2.009}}}, "spectrum": {"note": "Near and below the gap it includes the defect states that so fast a quench leaves.", "photon_energy_ev": [3.1, 3.6, 4.1, 4.6, 5.1, 5.6, 6.1, 6.6, 7.1], "epsilon_2": [0.0, 0.0, 0.057, 1.582, 4.749, 6.729, 7.055, 6.493, 5.819]}, "notes_on_the_results": {"remarks": ["HSE06's highest filled and lowest empty levels at Γ, which may be a defect's, lie 4.13, 4.14, 4.08, 4.18 eV apart in the cells. It puts the six levels on each side of the gap 1.18 eV further apart, on average, than r²SCAN does.", "Tauc's line is fitted to the cells' mean r²SCAN spectrum of independent electrons, raised by that much, where α is 30,000 to 200,000 cm⁻¹. α first reaches 10,000 cm⁻¹ at 4.20 eV and 100,000 cm⁻¹ at 4.60 eV.", "The cells' own indices are 2.352, 2.345, 2.311, 2.366, and those cells' mean density is 4.181 g/cm³."]}, "run_times": ["melt and quench on the learned potential PET-MAD-S 1.6 (with VASP's single points, to correct its pressure), 6 runs (96 to 99 atoms): 5,757 to 5,937 s each on 4 vCPUs (AMD EPYC, Intel Xeon).", "r²SCAN+rVV10 relaxation in VASP, 6 runs (96 to 99 atoms): 673 to 10,641 s each on 16 vCPUs (AMD EPYC, Intel Xeon).", "r²SCAN response to a field in VASP, 4 runs (96 to 99 atoms): 1,346 to 3,009 s each on 16 vCPUs (AMD EPYC).", "r²SCAN+rVV10 force constants in VASP, 4 runs (96 to 99 atoms): 1,057 to 1,667 s each on 16 vCPUs (AMD EPYC, Intel Xeon).", "r²SCAN+rVV10 elastic constants in VASP, 6 runs (96 to 99 atoms): 2,626 to 6,649 s each on 16 vCPUs (AMD EPYC, Intel Xeon).", "HSE06 levels in VASP, 4 runs (96 to 99 atoms): 331 to 391 s each on 16 vCPUs (AMD EPYC, Intel Xeon).", "r²SCAN optical spectrum in VASP, 4 runs (96 to 99 atoms): 653 to 876 s each on 16 vCPUs (AMD EPYC)."]}